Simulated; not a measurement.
{"formula": "LaMg16Al12", "space_group": "I-43m", "property": "electric field gradients and quadrupole couplings", "method": {"name": "r²SCAN", "program": "dft", "known_error": "In our tests on 74 crystals, 83 quadrupole couplings of various elements lay typically 10% from the measured ones, and within 25% four times in five, though small ones can be far off."}, "notes": ["The gradients are for atoms at rest. Vzz is the tensor's principal value of largest size. A coupling is the size of eQVzz/h, for the isotope's tabulated quadrupole moment Q (Stone, IAEA, INDC(NDS)-0833, 2021). A site's number counts its element's sites in the structure's order."], "caution": "Some of these results are doubtful; see the notes after them.", "values": {"sites": {"La": {"Vzz_1e21_V_per_m2": 0.0}, "Mg1": {"Vzz_1e21_V_per_m2": -0.21, "asymmetry": 0.0, "isotope": "25Mg", "quadrupole_coupling_size_MHz": 1.0, "highest_NQR_line_MHz": 0.3}, "Mg2": {"Vzz_1e21_V_per_m2": -0.45, "asymmetry": 1.0, "isotope": "25Mg", "quadrupole_coupling_size_MHz": 2.15, "highest_NQR_line_MHz": 0.57}, "Al": {"Vzz_1e21_V_per_m2": -1.22, "asymmetry": 0.25, "Vzz_axis": "towards a neighbouring Mg", "isotope": "27Al", "quadrupole_coupling_size_MHz": 4.34, "highest_NQR_line_MHz": 1.29}}}, "structure": {"cell": {"a": 10.53}, "sites": [["La", "2a", 0, 0, 0], ["Mg", "8c", 0.1825, 0.1825, 0.1825], ["Mg", "24g", 0.1413, 0.1413, 0.4612], ["Al", "24g", 0.0917, 0.0917, 0.7204]], "relaxed_in": "r²SCAN", "starting_structure": "a calculated one from the Materials Project"}, "ground_state": {"method": "r²SCAN", "program": "dft", "energy_above_hull_meV_per_atom": 11, "magnetic_order": "none"}, "notes_on_the_results": {"notes": ["By Löwdin's projections, Al's p orbital along the axis of Vzz holds 1.07 electrons, and the two across it 0.96 each on average. These counts move charge from anions to cations, so they compare only between sites with like neighbours, and to about 0.03 electron. In our tests an imbalance of under 0.2 electron followed the gradient poorly.", "At Mg1 and Mg2, a coarser mesh of k-points may change the gradient by up to a quarter, or by 0.04 × 10²¹ V/m² where it is small.", "Where the asymmetry is near 1, Vzz's sign and axis say little.", "The remaining notes are on the crystal's structure and ground state.", "Learned potentials relaxed some other structures of this formula and put them higher, and DFT didn't calculate them, so one may still be lower."]}, "run_times": {"this_property": ["r²SCAN single point with electric field gradients (29 atoms, 6×6×6 k-mesh): 13 s on 16 vCPUs (AMD EPYC).", "r²SCAN single point with electric field gradients (29 atoms, 5×5×5 k-mesh): 14 s on 4 vCPUs (AMD EPYC).", "r²SCAN single point (29 atoms, 6×6×6 k-mesh): 10 s on 16 vCPUs (AMD EPYC).", "Together these used 7.1 vCPU-minutes."]}}